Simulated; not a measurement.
{"formula": "LaCuIn6", "space_group": "P4/mmm", "property": "electric field gradients and quadrupole couplings", "method": {"name": "r²SCAN", "program": "dft", "known_error": "In our tests on 74 crystals, 83 quadrupole couplings of various elements lay typically 10% from the measured ones, and within 25% four times in five, though small ones can be far off."}, "notes": ["The gradients are for atoms at rest. Vzz is the tensor's principal value of largest size. A coupling is the size of eQVzz/h, for the isotope's tabulated quadrupole moment Q (Stone, IAEA, INDC(NDS)-0833, 2021). A site's number counts its element's sites in the structure's order.", "Spin–orbit coupling is left out, which can move the gradients at and beside In. In our tests it moved some heavy elements' by next to nothing, and Bi's in Bi₂Se₃ by over half.", "At La, In1 and In2, a coarser mesh of k-points may change the gradient by up to a quarter, or by 0.04 × 10²¹ V/m² where it is small."], "caution": "Some of these results are doubtful; see the notes after them.", "values": {"sites": {"La": {"Vzz_1e21_V_per_m2": 3.16, "asymmetry": 0.0, "isotope": "139La", "quadrupole_coupling_size_MHz": 15.7, "highest_NQR_line_MHz": 3.37}, "Cu": {"Vzz_1e21_V_per_m2": 0.87, "asymmetry": 0.0, "Vzz_axis": "along c", "isotope": "63Cu", "quadrupole_coupling_size_MHz": 4.61, "highest_NQR_line_MHz": 2.31}, "In1": {"Vzz_1e21_V_per_m2": -1.88, "asymmetry": 0.0, "isotope": "115In", "quadrupole_coupling_size_MHz": 35.1, "highest_NQR_line_MHz": 5.85}, "In2": {"Vzz_1e21_V_per_m2": 6.99, "asymmetry": 0.95, "isotope": "115In", "quadrupole_coupling_size_MHz": 130, "highest_NQR_line_MHz": 20.1}}}, "structure": {"cell": {"a": 4.799, "c": 8.729}, "sites": [["La", "1a", 0, 0, 0], ["Cu", "1b", 0, 0, 0.5], ["In", "2h", 0.5, 0.5, 0.1537], ["In", "4i", 0, 0.5, 0.3348]], "relaxed_in": "r²SCAN", "starting_structure": "a calculated one from the Alexandria database"}, "ground_state": {"method": "r²SCAN", "program": "dft", "energy_above_hull_meV_per_atom": 65, "magnetic_order": "none"}, "notes_on_the_results": {"notes": ["By Löwdin's projections, Cu's d orbitals hold 9.75 electrons, and dxy + dx²−y² − (dxz + dyz)/2 − dz² is 0.00, with z along the axis of Vzz. These counts move charge from anions to cations, so they compare only between sites with like neighbours, and to about 0.03 electron. A positive imbalance makes Vzz more positive, but uneven p orbitals, which aren't counted, often outweigh it.", "Where the asymmetry is near 1, Vzz's sign and axis say little."]}, "run_times": {"this_property": ["r²SCAN single point with electric field gradients (8 atoms, 1,960 k-points): 19 s on 16 vCPUs (Intel Xeon).", "r²SCAN single point with electric field gradients (8 atoms, 968 k-points): 32 s on 4 vCPUs (Intel Xeon).", "r²SCAN single point (8 atoms, 432 k-points): 35 s on 4 vCPUs (Intel Xeon).", "Together these used 9.5 vCPU-minutes."]}}